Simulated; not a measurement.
{"formula": "CsHg2AlS4", "space_group": "I222", "property": "spin–orbit splittings at the band edges", "method": {"name": "r²SCAN with spin–orbit coupling", "program": "dft", "known_error": "In our tests on 11 semiconductors with no atom heavier than tellurium, r²SCAN's split-off energies were typically 5% under the measured ones (in Carrier and Wei, arXiv:cond-mat/0403409), while its gaps are usually too narrow, and its spin splittings have had only one test against measurement (Sakano et al., arXiv:1205.3005)."}, "notes": ["The bands, and so the gap, were made self-consistent with spin–orbit coupling, with no atom moved.", "Coordinates of k are in the reciprocal axes of the conventional cell.", "The remaining notes are on the crystal's structure and ground state.", "The gap in r²SCAN+rVV10 is typically 20 to 30% too narrow, by our tests."], "values": {"r²SCAN_gap_without_the_coupling_eV": 2.11, "r²SCAN_gap_with_the_coupling_eV": 2.1, "valence_top_at": "zone-boundary point k = (0, 0, 1)", "conduction_bottom_at": "Γ", "valence_spin_splitting_meV": 0, "valence_spin_splitting_coefficient_α_eV_Å": 0.07, "conduction_spin_splitting_meV": 0, "conduction_spin_splitting_coefficient_α_eV_Å": 0.12}, "structure": {"cell": {"a": 6.38, "b": 7.925, "c": 8.831}, "sites": [["Cs", "2a", 0, 0, 0], ["Hg", "4j", 0, 0.5, 0.1758], ["Al", "2c", 0, 0, 0.5], ["S", "8k", 0.1981, 0.1702, 0.3507]], "relaxed_in": "r²SCAN+rVV10", "starting_structure": "a calculated one from the Alexandria database"}, "ground_state": {"method": "r²SCAN+rVV10", "program": "dft", "energy_above_hull_meV_per_atom": 33, "magnetic_order": "none"}, "notes_on_the_results": {"notes": ["Without the coupling, neither edge is a threefold level that lies clear of the other bands, so no split-off energy is given.", "Spins at the valence edge: the band's two branches lie within 1 meV of each other. Near the zone-boundary point k = (0, 0, 1) they part by 2αk, with a linear coefficient α of 0.07 eV Å across [0 1 0] and next to nothing along it. The spins turn the opposite way to k as k goes round the point, in Dresselhaus's pattern. Their component along any one axis makes up at most 55% of their squared length, with each direction of k weighted by its splitting squared. Rashba's pattern makes up 0% of the spins' squared length, with the same weights.", "Spins at the conduction edge: the band's two branches lie within 1 meV of each other. Near Γ they part by 2αk, with a linear coefficient α of 0.12 eV Å along [1 0 0], 0.10 along [0 1 0], and next to nothing at right angles to both. The spins turn the opposite way to k as k goes round the point, in Dresselhaus's pattern. Their component along any one axis makes up at most 59% of their squared length, with each direction of k weighted by its splitting squared. Rashba's pattern makes up 0% of the spins' squared length, with the same weights."]}, "run_times": {"this_property": ["r²SCAN single point, 2 runs (8 atoms): 7 s (45 k-points) and 16 s (192 k-points) on 4 vCPUs (Intel Xeon).", "r²SCAN single point with band energies, 2 runs (8 atoms, 45 k-points): 10 s (bands at 51 k-points) and 11 s (bands at 8 k-points) on 4 vCPUs (Intel Xeon).", "r²SCAN+SOC single point with band energies (8 atoms, 45 k-points, with a search for the band edges over many further k-points): 33 s on 16 vCPUs (Intel Xeon).", "Together these used 12 vCPU-minutes."]}}